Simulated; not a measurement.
{"formula": "AlIrCl6", "space_group": "C2", "property": "effective masses", "method": {"name": "r²SCAN+rVV10 without spin–orbit coupling or phonons, as the bare bands' conductivity masses, averaged over each edge's carriers at 300 K", "program": "The DFT code and BoltzTraP2 26.3.1"}, "notes": ["The layers lie in the ab plane.", "A carrier's mass is the harmonic mean over directions.", "The distance to the next band is the least at one k-point, among the states within 0.1 eV of the edge.", "Spin–orbit coupling on its heavy atoms can change the masses markedly.", "Coordinates of k are in the reciprocal axes of the conventional cell.", "The remaining notes are on the crystal's structure and ground state.", "In our tests on compounds of Rh, Ir, Pd, Pt or Au with oxygen or a halogen, the gap in r²SCAN+rVV10 was typically 30 to 50% narrower than HSE06's, which may itself be too wide."], "caution": "Some of these results are doubtful; see the notes after them.", "values": {"electron_mass_mₑ": 3.8, "electron_masses_by_direction_mₑ": {"at 3° from [101]": 1.8, "along b": 4.9, "at 4° from [10−1]": 27}, "electron_mass_within_layers_mₑ": 5.2, "electron_density_of_states_mass_mₑ": 11, "effective_density_of_conduction_states_at_300_K_per_cm3": 8.5e+20, "conduction_bottom_at": "zone-boundary point k = (0.5, 0.5, 0)", "distance_to_the_next_conduction_band_eV": 0.06, "hole_mass_mₑ": 2.8, "hole_masses_by_direction_mₑ": {"at 2° from [10−1]": 2.5, "along b": 3.0, "along [101]": 3.1}, "hole_mass_within_layers_mₑ": 2.8, "hole_density_of_states_mass_mₑ": 3.3, "effective_density_of_valence_states_at_300_K_per_cm3": 1.5e+20, "valence_top_at": "zone-boundary point k = (0, 1, 0)", "distance_to_the_next_valence_band_eV": 0.16}, "structure": {"cell": {"a": 5.955, "b": 10.309, "c": 6.052, "beta": 108.43}, "sites": [["Al", "2a", 0, 0, 0], ["Ir", "2a", 0, 0.3332, 0], ["Cl", "4c", 0.2205, 0.1652, 0.2309], ["Cl", "4c", 0.2485, 0.9913, 0.7712], ["Cl", "4c", 0.2476, 0.8436, 0.2292]], "relaxed_in": "r²SCAN+rVV10", "starting_structure": "a calculated one from the Open Quantum Materials Database"}, "ground_state": {"method": "r²SCAN+rVV10", "program": "dft", "energy_above_hull_meV_per_atom": 0, "magnetic_order": "none"}, "notes_on_the_results": {"on_the_method": {"known_error": "We have no test on bands as narrow as its electrons', whose masses depend strongly on the functional, and whose real carriers often hop as small polarons."}}, "run_times": {"this_property": ["r²SCAN+rVV10 single point with band energies (8 atoms, 60 k-points, bands at 86 k-points): 33 s on 4 vCPUs (Intel Xeon).", "r²SCAN+rVV10 single point with band energies, 4 runs (8 atoms, 60 k-points): from 10 s (bands at 266 k-points) to 20 s (bands at 320 k-points) on 16 vCPUs, summing to 55 s.", "BoltzTraP2, band interpolation and Boltzmann transport (8 atoms, 5 bands, 610 irreducible k-points): 9 s on 4 vCPUs (AMD EPYC).", "Together these used 17 vCPU-minutes."]}}